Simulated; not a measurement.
{"formula": "Sr3CoTa2O9", "space_group": "P-3m1", "property": "magnetic ground state among collinear orders", "method": {"name": "r²SCAN+U (U = 2.3 eV on Co)", "program": "dft", "known_error": "On oxides and halides with a U in our tests, it told rightly whether a magnet has a net moment or is an antiferromagnet in 158 of 184, missed measured ordered moments by 0.3 μB on average, and gave an order to 10 of 11 that really have none. Its competing phases and elements may have used one too. Put on one zero, their energies agreed within 0.13 meV per atom in nine of ten, but about one magnetic run in fifty ended in another state."}, "notes": ["The moments are spins alone, and a site's is that within a sphere whose radius is about 0.4 of its atom's shortest bond.", "A label such as O2 counts that element's sites, in the structure's order.", "The values with spin–orbit coupling rest on a further run, with no atom moved and the spins started along c. All the others leave it out.", "In our tests on oxides, the gap in r²SCAN with a U missed measured ones by 0.5 eV on average, and was about as often too wide as too narrow.", "The nearest spins form triangles, whose three spins can't all be opposed. So a non-collinear order, which this search leaves out, may be lower."], "caution": "Some of these results are doubtful; see the notes after them.", "values": {"magnetic_order": "antiferromagnetic", "kind_of_order_is_decided_in_this_method": true, "net_moment_μB_per_formula_unit": 0.0, "site_moments_μB": {"Co": [2.62, -2.62], "O2": [0.03, -0.03]}, "with_spin_orbit": {"sizes_of_spin_moments_μB": {"Co": 2.61}}, "without_it_on_the_same_k_points": {"sizes_of_spin_moments_μB": {"Co": 2.62}}, "list_of_orders": [{"order": "the ground state's order (spins opposed in 2/3 of the Co–Co pairs at 5.66 Å and none at 6.98 Å)", "energy_meV_per_magnetic_atom": -0.6}, {"order": "spins opposed in none of the Co–Co pairs at 5.66 Å and all at 6.98 Å", "energy_meV_per_magnetic_atom": -0.4}, {"order": "spins opposed in 2/3 of the Co–Co pairs at 5.66 Å and all at 6.98 Å", "energy_meV_per_magnetic_atom": -0.4}, {"order": "parallel spins", "energy_meV_per_magnetic_atom": 0}]}, "structure": {"cell": {"a": 5.663, "c": 6.984}, "sites": [["Sr", "1a", 0, 0, 0], ["Sr", "2d", "1/3", "2/3", 0.3406], ["Co", "1b", 0, 0, 0.5], ["Ta", "2d", "1/3", "2/3", 0.8229], ["O", "3e", 0.5, 0, 0], ["O", "6i", 0.17, 0.83, 0.6735]], "relaxed_in": "r²SCAN+U (U = 2.3 eV on Co)", "starting_structure": "a calculated one, made by putting other elements into a structure from the Materials Project or the Crystallography Open Database and relaxing it with the learned potential PET-OMat"}, "ground_state": {"method": "r²SCAN+U", "program": "dft", "energy_above_hull_meV_per_atom": 0}, "notes_on_the_results": {"notes": ["By their coarse meshes of k-points, the list's energies can be several meV off.", "The lowest orders that were compared lie within 1 meV per magnetic atom of each other, so in this method the crystal would order only below about 10 K, if at all, unless other pairs of spins couple more strongly.", "Spins are opposed in 2/3 of the Co–Co pairs at 5.66 Å and in none at 6.98 Å. The spins form alternating (100) layers, 4.9 Å apart.", "This is the lowest state found from five collinear starts. The list's distances and energies, per Co, are from rougher runs with fewer k-points, on the structure relaxed from parallel spins. With the full k-points, and relaxed only where that promised a gain, this state lies 0.6 meV per Co below parallel spins. Relaxing this order promised next to no gain, so its structure is the one to which the parallel start relaxed. The list leaves out the state without moments, which lies at +2295.", "The electrons with a U may settle in several states, and this is the lowest that a search found in this cell."]}}